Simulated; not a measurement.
{"formula": "CuPO3", "space_group": "Pbcm", "property": "spin–orbit splittings at the band edges", "method": {"name": "r²SCAN with spin–orbit coupling", "program": "dft", "known_error": "In our tests on 11 semiconductors with no atom heavier than tellurium, r²SCAN's split-off energies were typically 5% under the measured ones (in Carrier and Wei, arXiv:cond-mat/0403409), while its gaps are usually too narrow, and its spin splittings have had only one test against measurement (Sakano et al., arXiv:1205.3005)."}, "notes": ["The bands, and so the gap, were made self-consistent with spin–orbit coupling, with no atom moved.", "The crystal has an inversion, which with time reversal keeps every level twofold, so no band's spins are split.", "The remaining notes are on the crystal's structure and ground state.", "r²SCAN binds monovalent Cu in oxides too weakly against divalent Cu and the metal, by about 0.1 eV for each Cu atom in our test against measurement. So it makes Cu₂O unstable against CuO and Cu, though the real one is stable.", "r²SCAN+rVV10 puts Cu's and Ag's filled d levels too high, so such a compound's gap is typically 0.8 to 1.5 eV too narrow, and can close."], "values": {"r²SCAN_gap_without_the_coupling_eV": 2.03, "r²SCAN_gap_with_the_coupling_eV": 2.02, "valence_top_at": "Γ", "conduction_bottom_at": "Γ", "valence_spin_splitting_meV": 0, "valence_spin_splitting_coefficient_α_eV_Å": 0, "conduction_spin_splitting_meV": 0, "conduction_spin_splitting_coefficient_α_eV_Å": 0}, "structure": {"cell": {"a": 5.041, "b": 9.795, "c": 5.123}, "sites": [["Cu", "4d", 0.0656, 0.0514, 0.25], ["P", "4d", 0.3929, 0.7896, 0.25], ["O", "4c", 0.4241, 0.25, 0], ["O", "4d", 0.158, 0.6984, 0.25], ["O", "4d", 0.3577, 0.9405, 0.25]], "relaxed_in": "r²SCAN+rVV10", "starting_structure": "a calculated one from the Alexandria database"}, "ground_state": {"method": "r²SCAN+rVV10", "program": "dft", "energy_above_hull_meV_per_atom": 154, "magnetic_order": "none"}, "notes_on_the_results": {"notes": ["Without the coupling, neither edge is a threefold level that lies clear of the other bands, so no split-off energy is given.", "The remaining notes are on the crystal's structure and ground state.", "The crystal's relaxation began in space group P2_1/c with 20 atoms in the primitive cell, and ended within 0.03 Å of the higher symmetry of space group Pbcm.", "Another structure of this formula, one from the Materials Project in space group R-3, lies 60 meV per atom below the crystal."]}, "run_times": {"this_property": ["r²SCAN single point (20 atoms, 48 k-points): 19 s on 4 vCPUs (Intel Xeon).", "r²SCAN single point (20 atoms, 144 k-points): 25 s on 16 vCPUs (Intel Xeon).", "r²SCAN single point with band energies (20 atoms, 48 k-points, bands at 92 k-points): 15 s on 16 vCPUs (Intel Xeon).", "r²SCAN single point with band energies (20 atoms, 48 k-points, bands at 5 k-points): 20 s on 4 vCPUs (Intel Xeon).", "r²SCAN+SOC single point with band energies (20 atoms, 48 k-points, with a search for the band edges over many further k-points): 38 s on 16 vCPUs (Intel Xeon).", "Together these used 23 vCPU-minutes."]}}